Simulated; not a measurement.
{"step": "H in the O vacancy → the vacancy + H on a nearby anion, in a cell of charge +1", "site": "a vacancy of O", "place": "0.2 Å into the amorphous Al₂O₃ from interface 1, amorphous InGaZn₄O₇ under amorphous Al₂O₃", "stack": "amorphous Al₂O₃ on amorphous InGaZn₄O₇", "series": ["the reactions of one O vacancy (at O215, a vacancy of O) in a stack of amorphous Al₂O₃ on amorphous InGaZn₄O₇, by the reagent", "the step H in the O vacancy → the vacancy + H on a nearby anion, in a cell of charge +1, at the O vacancy of amorphous InGaZn₄O₇ in a stack of amorphous Al₂O₃ on amorphous InGaZn₄O₇, by its depth at interface 1, amorphous InGaZn₄O₇ under amorphous Al₂O₃"], "model": "The clean cell has 273 atoms and is 11.0 × 11.0 Å in the plane. It repeats 14 Å of amorphous InGaZn₄O₇ and 11 Å of amorphous Al₂O₃, with no vacuum. The periodic stack has 14 Å of amorphous InGaZn₄O₇ and 11 Å of amorphous Al₂O₃, with two abrupt interfaces and no hydrogen. Both glasses were melted and quenched together, with walls to keep their cations from mixing, on the learned potential NEP89, and then annealed on the learned potential PET-MAD, while a restraint kept the layers from polarising along the normal. This one was chosen from 10 that r²SCAN relaxed, by their energies, gaps, built-in fields and odd coordinations. r²SCAN aged it by keeping whichever of 490 local disturbances lowered it, and relaxed its atoms and its period at a fixed area. The disorder of so small a cell leaves a built-in field of about 0.6 V/nm in the amorphous Al₂O₃, in r²SCAN. It is one model of many possible local structures.", "method": "Plane-wave PAW DFT in our DFT code, with waves that fade out about a cutoff of 510 eV and end at 561, the one k-point (¼, ¼, ¼) and 0.01 eV of Gaussian smearing. A model of springs sketched routes for this step, with its possible partners and the sides from which they meet. A learned potential followed those, and proposed 4 routes. The meta-GGA r²SCAN took a single point at each one's top, and relaxed the ends of the lowest 3, with all atoms free in a fixed lattice. It ran a climbing-image nudged elastic band of five inner images on 1 of them. That path dipped under an end, so it was run again from the dip. The screened hybrid HSE06 then relaxed that route's ends and band again. The values in the double range-separated hybrid HISS are single points on HSE06's structures. A charge's periodic images are removed by this study's own solution of Komsa and Pasquarello's model for layered dielectrics. A band edge is the bulk's in the same functional, lined up by the potential in its layer. Every functional's start, top and end were solved with a search for lower electronic states. This is one step at one site of one model, and another mechanism can be lower. The energies have no vibrations, tunnelling or temperature.", "known_errors": "Against 10 measured activation energies of H₂'s reaction with dangling bonds and of the H's loss, with zero-point terms, HSE06 was 0.35 eV off on average (16% of their size). That missed our marks, but beat predicting no change between like cases. The others' mean misses were: HISS 0.36 eV (17%), r²SCAN 0.39 eV (18%). At the Si and Ge of a channel, its barriers counted from H₂ in the gas were on average 0.33 eV too low (21%), and its energies to free an H atom 0.48 eV too high (18%). Some of the measured barriers count from H₂ dissolved in the oxide, which could move that first error by 0.1 eV (6%) either way. Those are all in Si, SiGe, SiC or SiO₂, and no other material's, passivant's or step's energy was checked. In 162 cases drawn at random, a wider search from another seed found a top over 0.1 eV lower in r²SCAN for 11, by up to 1.05 eV (65% of its barrier). In 124 cases, VASP's r²SCAN barrier on the same structures differed by 0.01 eV on average (0.9%).", "notes": ["In HSE06 and r²SCAN an atom over 5 Å away moves by over 0.4 Å between the ends, so the energies may include a change in the stack itself."], "conventions": "The reaction energy is the end's less the start's. Each is this route's own local minimum, with the reactants or the products side by side, and their lowest form can lie well under it. Atoms keep their numbers in the clean stack, but for added ones and the site's own H, which follow those, and z runs across the layers. Each near atom is given in one periodic image, so a bond may cross the cell's edge. An IAO charge is an atom's charge in our DFT code's intrinsic atomic orbitals. This thin cell's gap is wider than the bulk's, so it can hold a carrier on atoms that it would leave in a thick layer.", "bonds_in_HSE06": {"broken": ["Zn34–H274", "Zn38–O269", "Zn52–H274", "O101–Al146"], "formed": ["Zn34–Zn52", "Zn38–O77", "O101–Al149", "O142–Al166", "Al144–O222", "Al168–O232", "O228–H274"]}, "barrier_eV": {"HSE06": 1.28, "HISS": 1.54, "r²SCAN": 1.21}, "reverse_barrier_eV": {"HSE06": 1.29, "HISS": 1.28, "r²SCAN": 1.22}, "reaction_energy_eV": {"HSE06": -0.01, "HISS": 0.26, "r²SCAN": -0.01}, "agreement_of_the_functionals": {"spread_of_the_barrier": "0.33 eV, or 26% of HSE06's barrier", "all_give_the_reaction_energy_one_sign": false}, "paths": {"HSE06": {"distance_along_it_angstrom": [0.0, 1.25, 2.37, 3.51, 4.59, 5.72, 6.87], "uncorrected_energy_eV": [0.0, 0.09, 0.08, 0.31, 1.31, 0.15, -0.02], "lengths_angstrom": {"Zn34–Zn52": [3.07, 2.98, 2.9, 2.93, 2.5, 2.42, 2.43], "Zn34–H274": [1.74, 1.65, 1.63, 1.61, 1.87, 2.77, 3.16], "Zn38–O77": [3.1, 3.06, 2.16, 2.15, 2.14, 2.12, 2.15], "Zn38–O269": [2.15, 2.16, 3.21, 3.24, 3.31, 3.37, 3.32], "Zn52–H274": [1.68, 1.66, 1.65, 1.6, 1.93, 2.84, 3.25], "O101–Al146": [1.97, 1.96, 2.02, 2.3, 2.46, 2.53, 2.36], "O101–Al149": [2.45, 2.44, 2.26, 2.11, 1.97, 1.95, 1.96], "O142–Al166": [3.19, 2.25, 2.08, 2.09, 2.05, 2.04, 2.05], "Al144–O222": [2.59, 2.55, 2.5, 2.82, 2.81, 2.73, 2.21], "Al168–O232": [2.71, 2.43, 2.26, 2.33, 2.15, 2.16, 2.09], "Al168–H274": [2.28, 2.57, 2.79, 2.5, 2.27, 2.49, 2.62], "O228–H274": [2.8, 2.98, 3.08, 2.38, 1.38, 0.96, 0.97]}}, "r²SCAN": {"distance_along_it_angstrom": [0.0, 1.34, 2.33, 3.45, 4.63, 5.8, 6.93], "uncorrected_energy_eV": [0.0, 0.07, 0.09, 0.29, 1.24, 0.13, -0.02], "lengths_angstrom": {"Zn34–Zn52": [3.05, 2.94, 2.87, 2.94, 2.46, 2.38, 2.41], "Zn34–H274": [1.71, 1.63, 1.62, 1.59, 1.87, 2.8, 3.17], "Zn38–O77": [3.09, 3.08, 2.23, 2.18, 2.17, 2.15, 2.19], "Zn38–O269": [2.14, 2.13, 3.09, 3.2, 3.28, 3.34, 3.25], "Zn52–H274": [1.66, 1.65, 1.64, 1.59, 1.91, 2.87, 3.24], "O101–Al146": [1.97, 1.97, 2.01, 2.32, 2.47, 2.55, 2.3], "O101–Al149": [2.47, 2.44, 2.3, 2.11, 1.97, 1.95, 1.98], "O142–Al166": [3.17, 2.17, 2.09, 2.1, 2.06, 2.04, 2.05], "Al144–O222": [2.59, 2.52, 2.47, 2.83, 2.82, 2.7, 2.17], "Al168–O232": [2.69, 2.39, 2.25, 2.36, 2.17, 2.16, 2.08], "Al168–H274": [2.33, 2.59, 2.8, 2.53, 2.28, 2.52, 2.62], "O228–H274": [2.82, 2.99, 3.1, 2.45, 1.39, 0.97, 0.97]}}}, "hydrogen's_vibrations_in_r²SCAN": {"moving_atoms_with_all_others_held": ["H274"], "harmonic_modes_per_cm": {"start": [572, 853, 1680], "top": ["1198i", 1062, 1141], "end": [834, 896, 3417]}, "zero_point_energy_to_add_eV": {"barrier": {"H": -0.056, "D": -0.04}, "reverse_barrier": {"H": -0.183, "D": -0.129}, "reaction_energy": {"H": 0.127, "D": 0.09}}}, "rates": {"about": "Estimates as (kT/h) exp(−barrier/kT), with any zero-point term above, and with no entropy or tunnelling. They are for atoms that already lie as at that end, so the supply of a reactant isn't in them. A barrier under 0.15 eV has none, nor has a path with no top between its ends, or an end that is held or that lies over a dip. The isotope ratio is from the harmonic partition functions of the modes above. An error of 0.1 eV is a factor of 18 at 125 °C, and of 6 at 400 °C.", "forward at 125 °C": {"log10_per_second": {"HSE06": -2.6, "HISS": -5.9, "r²SCAN": -1.7}, "spread_in_decades": 4.2, "rate_over_that_with_D_for_every_moving_H": 1.8}, "forward at 400 °C": {"log10_per_second": {"HSE06": 4.0, "HISS": 2.0, "r²SCAN": 4.5}, "spread_in_decades": 2.5, "rate_over_that_with_D_for_every_moving_H": 1.6}, "reverse at 125 °C": {"log10_per_second": {"HSE06": -1.1, "HISS": -1.0, "r²SCAN": -0.2}, "spread_in_decades": 0.9, "rate_over_that_with_D_for_every_moving_H": 5.0}, "reverse at 400 °C": {"log10_per_second": {"HSE06": 4.9, "HISS": 4.9, "r²SCAN": 5.4}, "spread_in_decades": 0.5, "rate_over_that_with_D_for_every_moving_H": 2.7}}, "electrons_in_HSE06": {"gap of amorphous InGaZn₄O₇, eV": 2.47, "start": {"iao_charges": {"H274": -0.52, "Al168": 1.3, "Ga4": 1.15, "Zn52": 1.47, "Zn34": 1.51, "O228": -0.92}, "localised orbitals over the valence edge of amorphous InGaZn₄O₇": [{"eV": -0.66, "spin": "both", "filling": 1.0, "largest_shares": {"O228": 0.23, "O216": 0.2, "O70": 0.06}}]}, "top": {"iao_charges": {"H274": -0.04, "Al168": 1.29, "Ga4": 1.11, "Zn52": 1.21, "Zn34": 1.28, "O228": -0.86}, "localised orbitals over the valence edge of amorphous InGaZn₄O₇": [{"eV": 0.9, "spin": "both", "filling": 1.0, "largest_shares": {"H274": 0.17, "Zn52": 0.15, "Zn34": 0.14, "O228": 0.13}}]}, "end": {"iao_charges": {"H274": 0.39, "Al168": 1.27, "Ga4": 0.93, "Zn52": 1.16, "Zn34": 1.09, "O228": -0.75}, "localised orbitals over the valence edge of amorphous InGaZn₄O₇": [{"eV": 1.18, "spin": "both", "filling": 1.0, "largest_shares": {"Zn34": 0.25, "Zn52": 0.21, "O222": 0.06, "O248": 0.06}}]}}, "ends_in_HSE06": {"start": [{"atom": "H274", "bonds_angstrom": {"Zn52": 1.677, "Zn34": 1.738}, "bond_angles_degrees": [127.8]}, {"atom": "Al168", "bonds_angstrom": {"O228": 1.796, "O70": 1.811, "O222": 1.846, "O252": 1.851}, "bond_angles_degrees": [84.8, 87.9, 90.3, 99.1, 166.6, 170.0]}, {"atom": "Ga4", "bonds_angstrom": {"O77": 1.812, "O248": 1.87, "O115": 1.906, "O114": 1.954}, "bond_angles_degrees": [80.3, 97.0, 107.9, 108.0, 128.0, 135.7]}, {"atom": "Zn52", "bonds_angstrom": {"H274": 1.677, "O123": 1.941, "O118": 1.986, "O259": 1.987}, "bond_angles_degrees": [94.5, 101.4, 102.5, 112.4, 122.0, 123.0]}, {"atom": "Zn34", "bonds_angstrom": {"H274": 1.738, "O203": 1.975, "O255": 2.011, "O222": 2.031}, "bond_angles_degrees": [79.4, 88.7, 90.4, 103.8, 112.2, 158.3]}, {"atom": "O228", "bonds_angstrom": {"Al168": 1.796, "Al149": 1.802, "Al144": 1.857}, "bond_angles_degrees": [84.9, 114.8, 116.0]}], "end": [{"atom": "H274", "bonds_angstrom": {"O228": 0.971}}, {"atom": "Al168", "bonds_angstrom": {"O70": 1.81, "O252": 1.833, "O228": 1.901, "O222": 1.93, "O232": 2.091}}, {"atom": "Ga4", "bonds_angstrom": {"O77": 1.835, "O248": 1.896, "O115": 1.924, "O114": 2.009}, "bond_angles_degrees": [78.8, 87.3, 102.4, 109.0, 119.0, 148.5]}, {"atom": "Zn52", "bonds_angstrom": {"O123": 2.004, "O118": 2.012, "O259": 2.053, "Zn34": 2.429}, "bond_angles_degrees": [92.5, 103.9, 104.6, 110.0, 110.8, 128.9]}, {"atom": "Zn34", "bonds_angstrom": {"O203": 1.976, "O222": 2.085, "O255": 2.184, "Zn52": 2.429}, "bond_angles_degrees": [83.4, 88.7, 91.6, 106.2, 114.8, 153.8]}, {"atom": "O228", "bonds_angstrom": {"H274": 0.971, "Al149": 1.877, "Al168": 1.901, "Al144": 2.028}, "bond_angles_degrees": [78.4, 106.1, 106.4, 110.9, 114.4, 128.9]}]}, "near_atoms_in_HSE06_angstrom": {"start": {"H274": [0.98, -0.93, -0.48], "O228": [-0.54, 0.43, 1.43], "Zn34": [-0.45, -1.91, -0.42], "Zn52": [1.55, -0.02, -1.77], "Al168": [1.03, -0.4, 1.73], "O255": [-2.13, -0.79, -0.36], "O222": [0.14, -2.0, 1.51], "Al144": [-2.06, -0.64, 1.52], "O70": [1.89, 1.19, 1.63], "O123": [0.13, 0.93, -2.69], "O245": [-1.81, 2.29, -0.72], "Zn61": [-0.09, 2.61, -1.63], "O118": [3.1, 0.91, -0.93], "Al146": [-2.87, 0.85, -0.63], "Al149": [-1.24, 1.26, 2.86], "O101": [-3.1, 0.82, 1.32], "Al166": [2.77, 2.05, 0.39], "O216": [-1.78, -0.51, 3.3], "O232": [0.31, 1.19, 3.81], "O252": [2.62, -1.03, 2.41], "O259": [1.79, -1.37, -3.2], "O257": [-1.59, 3.13, 2.02], "O248": [0.76, -3.64, -1.42], "Al163": [-1.95, 3.64, 0.38], "Al194": [1.66, 2.21, 3.2], "Zn38": [4.78, -0.02, -0.79], "Ga4": [2.42, -3.61, -0.56], "O77": [3.6, -2.76, -1.64], "O269": [-4.66, 1.42, -0.44], "O142": [4.55, 3.33, -1.92]}, "top, those over 0.1 Å from the start": {"H274": [0.0, 0.0, 0.0], "O228": [-0.49, 0.37, 1.24], "Zn34": [-0.39, -1.79, -0.38], "Zn52": [1.12, -0.18, -1.56], "Al168": [1.09, -0.3, 1.97], "O255": [-2.33, -0.72, -0.35], "O222": [0.34, -1.98, 1.51], "O70": [2.0, 1.23, 1.55], "O123": [0.0, 0.93, -2.76], "O118": [2.85, 0.64, -0.95], "Al146": [-2.9, 0.9, -0.82], "Al149": [-1.33, 1.28, 2.7], "O101": [-2.95, 0.92, 1.64], "Al166": [2.95, 2.04, 0.21], "O216": [-1.65, -0.57, 3.23], "O232": [0.42, 0.99, 3.56], "O252": [2.72, -1.01, 2.48], "O259": [1.71, -1.39, -3.12], "O248": [0.76, -3.74, -1.46], "Al194": [1.74, 2.22, 3.09], "Zn38": [4.08, -0.76, -0.79], "Ga4": [2.33, -3.64, -0.44], "O77": [3.54, -2.73, -1.45], "O269": [-4.5, 1.45, -0.3], "O142": [4.1, 2.92, -1.25]}, "end, those over 0.1 Å from the start": {"H274": [-0.62, 1.16, 0.53], "O228": [-0.52, 0.59, 1.31], "Zn34": [-0.24, -1.83, -0.4], "Zn52": [1.28, -0.37, -1.62], "Al168": [1.06, -0.21, 2.01], "O222": [-0.04, -1.76, 1.68], "Al144": [-2.0, -0.77, 1.54], "O70": [1.96, 1.29, 1.54], "O245": [-1.68, 2.19, -0.63], "O118": [2.9, 0.61, -0.94], "Al146": [-2.85, 0.82, -0.74], "Al149": [-1.45, 1.3, 2.78], "O101": [-2.95, 0.82, 1.62], "Al166": [2.96, 2.04, 0.19], "O232": [0.39, 1.01, 3.58], "O259": [1.77, -1.46, -3.29], "O248": [0.84, -4.0, -1.66], "Al194": [1.69, 2.27, 3.1], "Zn38": [4.13, -0.8, -0.8], "Ga4": [2.26, -3.51, -0.51], "O77": [3.61, -2.76, -1.5], "O269": [-4.46, 1.44, -0.3], "O142": [4.12, 2.91, -1.25]}}, "run_times": ["r²SCAN relaxation in our DFT code (273 atoms): 41 s on 16 vCPUs (AMD EPYC).", "r²SCAN single point with a search for lower states in our DFT code, 4 runs (273 atoms): 156 to 190 s each on 16 vCPUs (AMD EPYC).", "sketches of the reaction's routes from a model of springs: 4 s on 2 vCPUs (AMD EPYC).", "searches for saddles and their ends with a learned potential, and not DFT (273 atoms): 56 s on one shared H100.", "r²SCAN single point in our DFT code, 4 runs (273 atoms): 38 to 49 s each on 16 vCPUs (AMD EPYC).", "r²SCAN relaxation of a reaction's end in our DFT code, 8 runs (273 atoms): 49 to 115 s each on 16 vCPUs (AMD EPYC).", "r²SCAN elastic band in our DFT code, 2 runs (273 atoms): 886 to 1,088 s each on 16 vCPUs (AMD EPYC).", "HSE06 relaxation in our DFT code (273 atoms): 400 s on 16 vCPUs (AMD EPYC).", "HSE06 single point with a search for lower states in our DFT code (273 atoms): 607 s on 32 vCPUs (AMD EPYC).", "HSE06 relaxation of a reaction's end in our DFT code, 2 runs (273 atoms): 16 to 18 s each on one H200.", "HSE06 elastic band in our DFT code (273 atoms): 116 s on one H100.", "HSE06 single point with a search for lower states in our DFT code, 2 runs (273 atoms): 39 to 46 s each on one H100.", "HSE06 single point with a search for lower states in our DFT code (273 atoms): 39 s on one H200.", "HISS single point with a search for lower states in our DFT code, 2 runs (273 atoms): 53 to 65 s each on one H200.", "HISS single point with a search for lower states in our DFT code (273 atoms): 625 s on 32 vCPUs (AMD EPYC).", "HISS single point with a search for lower states in our DFT code (273 atoms): 60 s on one H100.", "r²SCAN displacements of hydrogen in our DFT code, 3 runs (273 atoms): 182 to 214 s each on 16 vCPUs (AMD EPYC)."]}